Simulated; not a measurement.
{"formula": "YbBeF4", "space_group": "P2_1/c", "property": "a calculation that gave no result", "of": {"calculation": "G₀W₀", "settings": {"start": "r²SCAN"}}, "method": {"name": "G₀W₀, for the crystal as relaxed in r²SCAN", "program": "dft"}, "notes": ["The remaining notes are on the crystal's structure and ground state.", "r²SCAN binds trivalent Yb too weakly, by about 0.6 eV for each Yb atom beyond its usual error, and divalent YbCl₂ by 0.4, in our tests against measurement.", "r²SCAN puts ytterbium's filled 4f states too high, so the real gap may be much wider than r²SCAN's.", "The ground state's two gaps alone don't show whether spin–orbit coupling has inverted the bands.", "With spin–orbit coupling a gap in r²SCAN is usually too narrow, unless the bands are inverted, so it needn't be nearer the real one than the gap without."], "structure": {"cell": {"a": 6.34, "b": 6.862, "c": 7.984, "beta": 126.29}, "sites": [["Yb", "4e", 0.1821, 0.1558, 0.278], ["Be", "4e", 0.3107, 0.6617, 0.1977], ["F", "4e", 0.119, 0.662, 0.6139], ["F", "4e", 0.1825, -0.0034, 0.7485], ["F", "4e", 0.3385, 0.6029, 0.0245], ["F", "4e", 0.406, 0.2105, 0.1192]], "relaxed_in": "r²SCAN", "starting_structure": "a calculated one from the Materials Project"}, "ground_state": {"method": "r²SCAN", "program": "dft", "energy_above_hull_meV_per_atom": 0, "magnetic_order": "none"}, "notes_on_the_results": {"notes": ["The basis couldn't be extrapolated, since the starting functional has too narrow a gap, or doesn't converge, on the coarser k-meshes to which we limit that step. It counts as no value, but on 24 k-points and with nothing extrapolated, the gap was 0.50 eV at the start and 3.59 in G₀W₀."]}, "run_times": {"this_calculation": ["G₀W₀@r²SCAN quasiparticle energies with their ground state, 2 runs (24 atoms, 744 bands, 100 eV screening cutoff): 24 s (2 k-points) and 3.7 min (12 k-points) on 4 vCPUs (Intel Xeon).", "G₀W₀@r²SCAN quasiparticle energies with their ground state (24 atoms, 24 k-points, 744 bands, 100 eV screening cutoff): 1.8 min on 16 vCPUs (Intel Xeon).", "Together these used 46 vCPU-minutes."]}}